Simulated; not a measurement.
{"formula": "Rb5Pu2F12", "space_group": "C2/m", "property": "Bader charges", "method": {"name": "r²SCAN+U (U = 1 eV on Pu), with Bader's analysis of the density", "program": "our DFT code", "known_error": "In our tests on over 100 crystals, our DFT code's and VASP's mean charges of an element differed by 0.01 e in the median, and by about 0.3 e at most, in perchlorates, where our DFT code's match a calculation with all the electrons."}, "notes": ["A Bader charge is not an oxidation state: in a salt it's usually smaller, and in an alloy it also counts how the atoms share the space.", "Our own script averages the atoms' charges, and gives any maximum of the density on a bond between two like atoms of a non-metal or metalloid to those atoms.", "Electrons between the atoms, as in an electride, count as an atom's unless the density has a maximum there.", "The values leave out spin–orbit coupling.", "The remaining notes are on the crystal's structure and ground state.", "r²SCAN+U can choose the wrong magnetic order, or give one to a crystal that really has none."], "caution": "The crystal's structure or ground state is in some doubt; see the notes after the results.", "structure": {"cell": {"a": 13.891, "b": 8.06, "c": 7.829, "beta": 120.55}, "sites": [["Rb", "2a", 0, 0, 0], ["Rb", "4i", 0.2677, 0, 0.5081], ["Rb", "4i", 0.2978, 0, 0.9786], ["Pu", "4h", 0, 0.2478, 0.5], ["F", "4i", 0.0749, 0, 0.6841], ["F", "4i", 0.4946, 0, 0.3363], ["F", "8j", 0.0836, 0.2124, 0.3194], ["F", "8j", 0.1867, 0.2906, 0.7335]], "relaxed_in": "r²SCAN+U (U = 1 eV on Pu)", "starting_structure": "a calculated one from the Alexandria database"}, "values": {"mean_charges_e": {"Rb": 0.91, "Pu": 2.58, "F": -0.81}, "mean_basin_volumes_Å3": {"Rb": 26.1, "Pu": 16.1, "F": 16.0}}, "ground_state": {"method": "r²SCAN+U", "program": "our DFT code", "energy_above_hull_meV_per_atom": 28, "magnetic_order": "ferromagnetic", "kind_of_order_is_decided_in_this_method": false}, "notes_on_the_results": {"notes": ["The basins leave out 6% of the cell, where the density is under 0.001 electrons per bohr³.", "The remaining notes are on the crystal's structure and ground state.", "The ground state's moments on plutonium are the spins alone, without the orbital moments that spin–orbit coupling brings. The real moments on plutonium, and their order, may be quite different, or they may vanish.", "The magnetic order is undecided, since the lowest states are too close to rank with confidence.", "The crystal comes out as a metal with its U, which suits insulators: a U favours moments, and an order of charges or orbitals that would open a gap can be missed."]}, "run_times": {"this_property": ["Our DFT code, r²SCAN+U single point with Bader charges (19 atoms, 252 k-points, spin-polarised): 2.9 min on 16 vCPUs (Intel Xeon)."]}}